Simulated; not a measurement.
{"formula": "C5H8N4O2", "space_group": "Pca2_1", "property": "Bader charges", "method": {"name": "r²SCAN+rVV10, with Bader's analysis of the density", "program": "our DFT code", "known_error": "In our tests on over 100 crystals, our DFT code's and VASP's mean charges of an element differed by 0.01 e in the median, and by about 0.3 e at most, in perchlorates, where our DFT code's match a calculation with all the electrons."}, "notes": ["Sites are numbered by element in the order of the structure's list, and are given only where an element's atoms differ by 0.05 e or more.", "A Bader charge is not an oxidation state: in a salt it's usually smaller, and in an alloy it also counts how the atoms share the space.", "Our own script averages the atoms' charges, and gives any maximum of the density on a bond between two like atoms of a non-metal or metalloid to those atoms.", "The remaining notes are on the crystal's structure and ground state.", "In a crystal of molecules, the gap in r²SCAN+rVV10 was typically 35 to 45% narrower than by G₀W₀ in our tests."], "values": {"mean_charges_e": {"C": 0.65, "H": 0.12, "O": -1.19, "N": -0.46}, "charges_of_unlike_sites_e": {"C1": 0.02, "C2": 1.09, "C3": 0.0, "C4": 1.69, "C5": 0.43, "H1": 0.02, "H2": 0.13, "H3": 0.11, "H4": 0.04, "H5": 0.03, "H6": 0.04, "H7": 0.57, "H8": 0.04, "O1": -1.15, "O2": -1.24, "N1": -0.77, "N2": -0.1, "N3": -0.09, "N4": -0.88}, "mean_basin_volumes_Å3": {"C": 7.3, "H": 5.8, "O": 15.6, "N": 13.1}}, "structure": {"cell": {"a": 9.671, "b": 10.93, "c": 6.395}, "sites": [["C", "4a", 0.0302, 0.1784, 0], ["C", "4a", 0.0639, 0.0468, 0], ["C", "4a", 0.122, 0.584, 0.1825], ["C", "4a", 0.1245, 0.2556, 0.1332], ["C", "4a", 0.1604, 0.4576, 0.2549], ["H", "4a", 0.0128, 0.6023, 0.2109], ["H", "4a", 0.0382, 0.2129, 0.8399], ["H", "4a", 0.0771, 0.8086, 0.5484], ["H", "4a", 0.1341, 0.4421, 0.4188], ["H", "4a", 0.1419, 0.5957, 0.0158], ["H", "4a", 0.182, 0.6527, 0.2668], ["H", "4a", 0.211, 0.0336, 0.4943], ["H", "4a", 0.2299, 0.4376, 0.7342], ["O", "4a", 0.0808, 0.3716, 0.1312], ["O", "4a", 0.2259, 0.2201, 0.2254], ["N", "4a", 0.0278, 0.0434, 0.4977], ["N", "4a", 0.0448, 0.8512, 0.9886], ["N", "4a", 0.1757, 0.8742, 0.9859], ["N", "4a", 0.1894, 0.9962, 0.9925]], "relaxed_in": "r²SCAN+rVV10", "starting_structure": "a measured one from the Crystallography Open Database"}, "ground_state": {"method": "r²SCAN+rVV10", "program": "our DFT code", "energy_above_hull_meV_per_atom": 258, "magnetic_order": "none"}, "notes_on_the_results": {"notes": ["The remaining notes are on the crystal's structure and ground state.", "Its volume ends 5% smaller than in the measured structure from which it began. The calculation leaves out thermal and zero-point expansion."]}, "run_times": {"this_property": ["Our DFT code, r²SCAN+rVV10 single point with Bader charges (76 atoms, 60 k-points): 30 s on 16 vCPUs (AMD EPYC)."]}}